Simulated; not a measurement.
{"formula": "CaIrPtGa2", "space_group": "P4/nmm", "property": "relaxed structure and formation energy", "method": {"name": "r²SCAN", "program": "our DFT code", "known_error": "On alloys and other crystals with few anions or none in our tests, it missed measured formation enthalpies by 0.05 eV per atom and volumes by 1.5% on average. Its competing phases and elements may have used any of our builds. Put on one zero, their energies agreed within 0.13 meV per atom in nine of ten, but about one magnetic run in fifty ended in another state."}, "notes": ["A learned potential took the relaxation's first steps, and DFT finished it. No distortion of lower symmetry was looked for, except any that an order of spins or orbitals brings, so the crystal may be unstable against one.", "The values with spin–orbit coupling rest on a further run, with no atom moved. All the others leave it out. In our tests on six compounds, our DFT code and VASP differed by 0.01 eV per atom on average in the coupling's effect on the formation energy.", "The hull is built from a list of measured and predicted phases of these elements, in the same method. Most of those were relaxed by a learned potential and then loosely by DFT, which in a few left the potential's cell as it was.", "In our tests the cohesive energies of 22 transition metals missed by 0.4 eV per atom on average, and a compound carries its elements' errors in proportion.", "The states at the Fermi level are averaged over about 0.1 eV.", "A label such as Ga1 counts that element's sites, in the structure's order.", "The formation energy is relative to fcc Ca, fcc Ir, fcc Pt and α-Ga.", "Our list of phases has no other structure of this formula, so none was compared."], "values": {"formation_energy_eV_per_atom": -0.83, "energy_above_hull_meV_per_atom": 0, "cohesive_energy_eV_per_atom": 4.94, "band_gap_eV": 0.0, "states_at_fermi_level_per_eV_per_atom": 0.37, "unenhanced_sommerfeld_coefficient_mJ_per_K2_per_mol_of_atoms": 0.87, "density_g_per_cm3": 10.18, "volume_Å3_per_atom": 18.5, "magnetic_order": "none", "formation_energy_with_spin_orbit_eV_per_atom": -0.806, "band_gap_with_spin_orbit_eV": 0.0, "states_at_fermi_level_with_spin_orbit_per_eV_per_atom": 0.37, "dimensions_of_bonding": 3, "is_polar": false, "nearest_neighbours_Å": {"Ir–Ga": 2.47, "Pt–Ga": 2.49, "Ca–Ir": 3.18}, "neighbours": {"Ca": "4 Ir at 3.18 Å, 8 Ga (4 at 3.22 and 4 at 3.45 Å) and 4 Pt at 3.32 Å", "Ir": "4 Ga at 2.47 Å, 4 Ir at 3.02 Å and 4 Ca at 3.18 Å [distorted cuboctahedron]", "Pt": "5 Ga (1 at 2.49 and 4 at 2.52 Å) and 4 Ca at 3.32 Å", "Ga1": "4 Pt at 2.52 Å, 4 Ga at 3.02 Å and 4 Ca at 3.45 Å [distorted cuboctahedron]", "Ga2": "4 Ir at 2.47 Å, 1 Pt at 2.49 Å and 4 Ca at 3.22 Å"}, "lowest_mixture_of_other_formulas": [{"formula": "Ca2IrPt3Ga4", "space_group": "P-4m2", "share_of_atoms": 0.5, "formation_energy_eV_per_atom": -0.902, "structure_is_from": "Alexandria"}, {"formula": "Ca2Ir3PtGa4", "space_group": "P-4m2", "share_of_atoms": 0.5, "formation_energy_eV_per_atom": -0.742, "structure_is_from": "Alexandria"}], "energy_above_that_mixture_meV_per_atom": -8}, "structure": {"origin_choice": 2, "cell": {"a": 4.274, "c": 10.128}, "sites": [["Ca", "2c", 0.25, 0.25, 0.2329], ["Ir", "2a", 0.75, 0.25, 0], ["Pt", "2c", 0.25, 0.25, 0.6313], ["Ga", "2b", 0.75, 0.25, 0.5], ["Ga", "2c", 0.25, 0.25, 0.877]], "relaxed_in": "r²SCAN", "before_relaxation": {"source": "a calculated one from the Open Quantum Materials Database", "space_group": "P4/nmm", "origin_choice": 2, "cell": {"a": 4.296, "c": 10.248}, "sites": [["Ca", "2c", 0.25, 0.25, 0.2335], ["Ir", "2a", 0.75, 0.25, 0], ["Pt", "2c", 0.25, 0.25, 0.6327], ["Ga", "2b", 0.75, 0.25, 0.5], ["Ga", "2c", 0.25, 0.25, 0.8764]]}}, "notes_on_the_results": {"notes": ["The relaxed crystal is itself among the listed phases, one from OQMD.", "No lower state came from starting with parallel or opposed spins."]}, "run_times": {"relaxation_and_ground_state": ["The learned potential PET-MAD, first guess at the structure, which DFT may not use (10 atoms): 17 s on 4 vCPUs (AMD EPYC).", "Our DFT code, r²SCAN single point, 9 runs (10 atoms): from 4 s (196 k-points, light settings) to 23 s (192 k-points, spin-polarised, light settings) on 4 vCPUs (AMD EPYC), summing to 1.9 min.", "Our DFT code, r²SCAN single point, 3 runs (20 atoms, spin-polarised, light settings): from 15 s (98 k-points) to 21 s (96 k-points) on 16 vCPUs (AMD EPYC), summing to 57 s.", "Our DFT code, r²SCAN relaxation (10 atoms, 196 k-points, 5 steps): 15 s on 4 vCPUs (AMD EPYC).", "Our DFT code, r²SCAN relaxation (10 atoms, 486 k-points, 5 steps): 15 s on 16 vCPUs (AMD EPYC).", "Our DFT code, r²SCAN single point with band energies (10 atoms, 256 k-points, bands at 126 k-points): 10 s on 16 vCPUs (AMD EPYC).", "Our DFT code, r²SCAN single point with density of states (10 atoms, 147 k-points, 1,176-point k-mesh for the density of states): 17 s on 4 vCPUs (AMD EPYC).", "Our DFT code, r²SCAN+SOC single point with density of states (10 atoms, 147 k-points, 1,176-point k-mesh for the density of states): 36 s on 16 vCPUs (AMD EPYC).", "Together these used 42 vCPU-minutes."]}}